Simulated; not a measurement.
{"formula": "CrC6O6", "space_group": "Pnma", "property": "a calculation that gave no result", "of": "the cohesive energy", "method": {"name": "diffusion Monte Carlo on cohesion, starting from the crystal as relaxed in r²SCAN+rVV10", "program": "Quantum ESPRESSO 7.5; QMCPACK 4.4.0", "in_general": "Fixed-node diffusion Monte Carlo on LDA's orbitals with ccECP pseudopotentials, extrapolated from two supercells and two time steps, without vibrations or spin–orbit coupling. In our tests this set-up missed twelve simple crystals' measurements without zero-point energy (Goldzak et al., 2022) by 0.05 eV per atom on average and 0.12 at most. r²SCAN's average was 0.06. This set-up missed some compounds of Ti or later groups' metals by up to 0.8. Quantum ESPRESSO gives the crystal's orbitals and size corrections, and QMCPACK its energy. The free atoms are QMCPACK's on PySCF's orbitals, or PySCF's alone for H, Li, Be, Na and Mg. Our own scripts extrapolate the energies."}, "notes": ["Its times may leave out other runs that it had begun."], "structure": {"cell": {"a": 11.274, "b": 10.76, "c": 6.097}, "sites": [["Cr", "4c", 0.1283, 0.25, 0.0579], ["C", "4c", 0.0382, 0.25, 0.7961], ["C", "4c", 0.2199, 0.25, 0.3173], ["C", "8d", 0.0276, 0.1265, 0.1765], ["C", "8d", 0.2267, 0.1242, 0.9385], ["O", "4c", 0.2756, 0.25, 0.4745], ["O", "4c", 0.4848, 0.25, 0.8634], ["O", "8d", 0.0343, 0.5523, 0.753], ["O", "8d", 0.2155, 0.5474, 0.3659]], "relaxed_in": "r²SCAN+rVV10", "starting_structure": "a calculated one from the Materials Project"}, "notes_on_the_results": {"notes": ["The calculation failed on CrC₆O₆ in Pnma. In one of its supercells the walk, or the fit of its trial wavefunction, was unstable."]}, "run_times": {"this_calculation": ["Quantum ESPRESSO, LDA ground states without and with the KZK finite-size correction (52 atoms, 16 k-points, 420 Ry cutoff): 89 min on 32 vCPUs (AMD EPYC)."]}}